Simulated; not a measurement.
{"formula": "In2CrTe4", "space_group": "P-3m1", "property": "magnetic moments under pressure", "method": {"name": "r²SCAN+rVV10, from cells of slightly less and more volume with the shape and atoms relaxed, at 0 K", "program": "dft", "known_error": "In our tests of r²SCAN on three strongly magnetic metals, the net moment's fall with pressure was within 12% of the measured one in two of them, but three times too small in YFe₂, and in 29 crystals whose d ln m/d ln V was 1 or more, another meta-GGA found no magnetic order in half, and typically differed by a factor of two in the rest."}, "notes": ["Its molecules, chains or layers are only weakly bound to one another, so the modulus, and any slope per GPa, is rough.", "The values leave out spin–orbit coupling.", "The remaining notes are on the crystal's structure and ground state.", "r²SCAN+rVV10 can give a metal moments that are too large, or that the real one lacks, and can choose the wrong order."], "caution": "The crystal's structure or ground state is in some doubt; see the notes after the results.", "structure": {"cell": {"a": 4.301, "c": 14.388}, "sites": [["In", "2d", "1/3", "2/3", 0.2885], ["Cr", "1a", 0, 0, 0], ["Te", "2d", "1/3", "2/3", 0.096], ["Te", "2d", "1/3", "2/3", 0.6159]], "relaxed_in": "r²SCAN+rVV10", "starting_structure": "a calculated one, made by putting other elements into a structure from the Materials Project or the Crystallography Open Database and relaxing it with the learned potential PET-OMat"}, "values": {"log_moment_slope_with_log_volume": 0.27, "hydrostatic_bulk_modulus_GPa": 28.0}, "ground_state": {"method": "r²SCAN+rVV10", "program": "dft", "energy_above_hull_meV_per_atom": 38, "magnetic_order": "ferromagnetic", "kind_of_order_is_decided_in_this_method": false}, "notes_on_the_results": {"notes": ["With 2% less and more volume (steps of 0.02 in ln V), and the shape and atoms relaxed, in the same magnetic order, the pressure changes by +0.62 and −0.50 GPa, which is a bulk modulus of 28.0 GPa. Each 1% of volume changes a by 0.28% and c by 0.43%.", "The integral of the spin density's size, which is 0.67 μB per atom, changes by −0.58% when squeezed and by +0.50% when stretched, so d ln m/d ln V is 0.27. The net moment changes by −0.013 and +0.012 μB per formula unit.", "The remaining notes are on the crystal's structure and ground state.", "The magnetic order is undecided, since the lowest states are too close to rank with confidence."]}, "run_times": {"this_property": ["r²SCAN+rVV10 relaxation in a fixed cell, 7 runs (7 atoms, 576 k-points, spin-polarised): from 19 s (3 steps) to 35 s (5 steps) on 16 vCPUs (AMD EPYC), summing to 2.9 min."]}}